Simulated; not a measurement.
{"material": "amorphous SiO₂/largely crystalline HfO₂ with an oxide layer of 75% Al and 25% Zr", "family": "dipole layers between amorphous silica and largely crystalline hafnia", "design": {"dopant": "Al", "codopant": "Zr", "share": 25}, "added_cations_1e14_per_cm2": {"Al": 5.44, "Zr": 1.81}, "method": "Learned potentials made this structure. NEP89 quenched the two films, and PET-MAD relaxed them, and then, with every mass set to 25 u, melted the middle of the stack at 5000 K, held it at 3200 K for 4.5 ps, cooled it to 1400 K in 9 ps and then to 100 K, and relaxed it. r²SCAN at 500 eV (PAW, Γ point, dipole correction) then relaxed it for up to 12 steps, towards 0.12 eV/Å. Atoms tagged 0 stayed where the potentials put them, and those tagged 2 moved as one body. The undoped stacks' and crystalline oxides' values were calculated beforehand in the DFT code, with the same PAW files. A threshold shift is the vacuum step of a blank, which is the same stack with a layer of HfO₂, less this stack's.", "check_against_measurements": "This method missed its check: for six elements, differences between mean shifts were 0.32 V off, where 0.25 was allowed and predicting no change gives 0.44. That supports a large change's direction, and not its size. The other quantities are unchecked. Measured with Al alone, in other stacks: +40 mV for each 10¹⁴/cm² (Suarez-Segovia et al., IEEE Electron Device Letters), and +0.12 V for 0.56 nm of its oxide (Zheng et al., IEEE Transactions on Electron Devices, 2022). No measured shift was compared for Zr.", "limits": "There is no silicon channel, gate metal or fixed charge, and the layer was put at the interface by hand. The potentials have no explicit long-range electrostatics. PET-MAD's energies favour large dipoles more than r²SCAN's do, so it probably exaggerates differences between layers. The slab's free faces can set its gap. The melt's height is fixed by an assumed volume for each oxide, which the added thickness mostly repeats.", "note": "This is one small glass. Its step scatters from glass to glass by 0.6 to 1.2 V, depending on the layer, so only the mean of many is a prediction. A state's shares are as the DFT code divides it among the atoms, and another division would give other shares.", "zero_of_the_shifts": "The blank only adds HfO₂ to HfO₂, which should shift nothing, yet its vacuum step lies 0.26 ± 0.05 V from that of the stack with no layer, for an unknown cause. So the zero of these shifts is unsure by about that much, and those from the blank were mostly more negative than the measured ones.", "threshold_shift_of_all_cells_V": {"mean": 0.137, "standard_error": 0.077, "cells": 126, "mean_from_the_stack_with_no_layer": 0.397}, "r2SCAN": {"vacuum_step_hafnia_less_silica_eV": -1.907, "slab_gap_eV": 3.753, "highest_filled_state_shares": {"Si": 0.04, "O": 0.95, "Hf": 0.0, "Al": 0.01, "Zr": 0.0}, "lowest_empty_state_shares": {"Si": 0.01, "O": 0.44, "Hf": 0.55, "Al": 0.0, "Zr": 0.0}, "threshold_shift_V": 0.659, "largest_force_left_eV_per_angstrom": 0.033, "dopants": {"Al": {"effective_coordination_number": 4.17, "oxygen_bond_angstrom": 1.789, "share_of_its_oxygens_on_Si": 0.41, "share_of_its_oxygens_on_Hf": 0.47}, "Zr": {"effective_coordination_number": 5.34, "oxygen_bond_angstrom": 2.07, "share_of_its_oxygens_on_Si": 0.33, "share_of_its_oxygens_on_Hf": 0.58}}, "Si_O_Si_bridges": 41, "oxygens_on_one_Si": 14, "O_O_bonds": 0}, "structure_from_the_learned_potentials": {"cell_angstrom": [10.5, 10.5, 29.0], "elements": "Si O O O O O O Si O Si O O Si O Si Si O O O O O O O Si O Si Si Si O Si O O Si O Si O O O Si Si O O O O O O Si Si O O O O O O Si Si O O O O O Si Si O O O O Si O Si O Si Hf O O Hf O O Hf Hf Hf O O Hf O O Hf O O O O O O Hf Hf O O Hf O O O O O O O O Hf O O Hf O O Hf Hf O O Hf O O O O O O Hf O Hf O O O Hf O O O Hf Hf Hf Hf O O O O O Hf Hf O Al Al O Al Al O O O Zr Al O O Al O O Zr O O O O", "tags": "111010101010111010011001010101100011111010010110000111001101001101000001211112221112221121212212111211121112221221221211222121111212212121212222111111111111111111111", "positions_angstrom": [[7.606, 3.969, 12.364], [5.446, 8.853, 10.869], [2.029, 1.041, 12.077], [4.388, 4.452, 6.379], [3.201, 8.388, 11.724], [7.135, 4.186, 6.312], [0.598, 5.085, 13.996], [8.097, 5.47, 6.688], [5.024, 2.447, 13.887], [2.338, 1.19, 6.124], [6.361, 0.922, 10.109], [5.652, 2.505, 7.756], [5.638, 6.316, 9.337], [7.061, 6.587, 10.041], [1.706, 5.115, 12.805], [0.326, 8.301, 8.748], [9.104, 8.042, 12.694], [5.387, 7.601, 8.357], [7.51, 8.94, 7.29], [2.242, 1.381, 14.731], [4.9, 7.325, 13.185], [2.685, 3.723, 8.091], [7.8, 0.941, 7.881], [2.013, 2.326, 11.172], [9.202, 10.196, 5.735], [6.341, 1.481, 13.495], [0.176, 9.542, 6.066], [4.619, 7.689, 11.611], [9.549, 5.746, 5.987], [6.407, 10.121, 11.118], [6.181, 4.678, 12.665], [5.148, 8.707, 6.095], [6.307, 1.23, 8.528], [0.181, 9.492, 7.68], [1.709, 7.956, 11.409], [8.646, 4.543, 13.463], [9.583, 8.634, 9.716], [4.582, 6.402, 10.574], [8.311, 5.54, 9.889], [5.132, 10.328, 6.351], [9.31, 6.48, 10.742], [1.743, 5.409, 6.151], [5.978, 4.854, 8.593], [1.816, 3.711, 12.004], [0.517, 6.892, 7.958], [3.318, 2.205, 10.105], [9.788, 4.314, 14.59], [0.481, 6.482, 6.384], [0.49, 7.967, 5.598], [2.345, 2.781, 5.666], [3.814, 0.568, 5.806], [7.908, 7.515, 16.145], [1.544, 8.245, 9.826], [1.457, 6.401, 11.839], [2.765, 4.144, 6.521], [6.256, 7.944, 7.026], [8.059, 4.2, 10.802], [5.613, 8.672, 15.414], [8.501, 5.274, 8.263], [5.916, 0.249, 12.538], [6.557, 0.323, 5.688], [7.849, 10.387, 6.619], [6.321, 7.343, 16.175], [0.98, 8.994, 12.423], [1.267, 0.123, 5.494], [0.98, 2.406, 9.865], [5.297, 0.058, 7.977], [2.272, 2.344, 8.837], [1.971, 1.234, 7.707], [5.749, 4.013, 7.202], [7.004, 6.656, 6.408], [8.863, 8.098, 11.086], [10.075, 2.204, 23.071], [3.822, 3.652, 15.787], [7.059, 4.132, 19.562], [0.74, 5.51, 19.429], [2.062, 0.457, 19.75], [3.677, 3.953, 23.497], [2.234, 7.452, 21.976], [4.825, 5.701, 23.064], [3.202, 3.894, 17.68], [6.662, 9.947, 17.584], [4.521, 2.564, 18.429], [10.073, 5.704, 23.079], [6.075, 5.702, 21.479], [6.117, 0.451, 23.445], [0.732, 2.17, 19.316], [2.045, 3.877, 19.803], [8.925, 7.455, 23.506], [4.565, 7.394, 19.871], [8.928, 0.46, 23.506], [1.224, 7.851, 17.545], [8.926, 3.952, 23.501], [4.824, 9.199, 23.069], [0.834, 9.277, 19.059], [0.824, 9.197, 21.494], [10.121, 2.766, 14.815], [8.824, 3.871, 17.928], [0.221, 10.457, 14.218], [0.868, 3.955, 23.444], [7.209, 7.548, 19.866], [4.416, 5.332, 18.349], [9.97, 3.806, 19.603], [3.352, 9.2, 21.682], [9.485, 8.776, 18.295], [2.762, 9.282, 14.446], [3.305, 7.137, 18.13], [8.604, 2.205, 21.682], [0.868, 0.454, 23.444], [7.49, 7.454, 21.972], [9.54, 5.92, 18.392], [3.676, 7.452, 23.496], [10.075, 9.203, 23.081], [6.011, 6.008, 19.434], [8.603, 9.206, 21.695], [3.349, 5.702, 21.68], [8.534, 0.243, 18.061], [0.831, 2.203, 21.488], [1.904, 5.453, 17.785], [7.336, 0.396, 19.888], [0.823, 5.706, 21.492], [3.355, 2.201, 21.687], [6.118, 3.958, 23.444], [6.18, 2.071, 19.402], [3.677, 0.45, 23.5], [5.724, 9.079, 19.34], [2.043, 2.19, 17.655], [4.868, 0.435, 19.59], [3.823, 9.126, 18.22], [7.491, 0.455, 21.978], [1.804, 7.388, 19.81], [8.602, 5.705, 21.691], [6.116, 7.448, 23.44], [9.706, 7.291, 16.884], [7.488, 3.955, 21.972], [0.394, 1.26, 15.81], [4.823, 2.202, 23.076], [10.097, 2.416, 17.545], [6.077, 2.208, 21.494], [5.784, 7.351, 17.711], [0.867, 7.454, 23.454], [6.078, 9.198, 21.487], [2.239, 3.952, 21.971], [2.24, 0.451, 21.973], [1.594, 10.198, 17.083], [4.092, 8.114, 14.57], [1.81, 8.66, 15.971], [3.145, 5.294, 13.53], [3.809, 1.983, 15.126], [5.982, 10.346, 16.005], [4.469, 0.756, 16.255], [9.326, 4.915, 16.084], [7.822, 9.384, 11.108], [3.441, 0.625, 18.119], [1.841, 0.034, 13.453], [9.305, 0.188, 16.323], [3.253, 7.464, 16.041], [10.249, 8.819, 13.7], [6.826, 0.824, 14.873], [7.416, 2.384, 12.694], [4.896, 4.78, 14.14], [5.769, 6.004, 15.466], [0.246, 7.998, 15.22], [10.105, 0.467, 19.368], [7.564, 2.198, 17.915]]}, "structure_after_r2SCAN": {"cell_angstrom": [10.5, 10.5, 29.0], "elements": "Si O O O O O O Si O Si O O Si O Si Si O O O O O O O Si O Si Si Si O Si O O Si O Si O O O Si Si O O O O O O Si Si O O O O O O Si Si O O O O O Si Si O O O O Si O Si O Si Hf O O Hf O O Hf Hf Hf O O Hf O O Hf O O O O O O Hf Hf O O Hf O O O O O O O O Hf O O Hf O O Hf Hf O O Hf O O O O O O Hf O Hf O O O Hf O O O Hf Hf Hf Hf O O O O O Hf Hf O Al Al O Al Al O O O Zr Al O O Al O O Zr O O O O", "tags": "111010101010111010011001010101100011111010010110000111001101001101000001211112221112221121212212111211121112221221221211222121111212212121212222111111111111111111111", "positions_angstrom": [[7.819, 3.915, 12.244], [5.43, 8.894, 10.746], [2.229, 0.976, 11.963], [4.388, 4.452, 6.379], [3.277, 8.32, 11.723], [7.135, 4.186, 6.312], [0.795, 5.161, 13.919], [8.097, 5.47, 6.688], [5.296, 2.47, 13.755], [2.338, 1.19, 6.124], [6.385, 0.941, 10.105], [5.652, 2.505, 7.756], [5.657, 6.301, 9.307], [7.065, 6.555, 10.039], [1.883, 5.13, 12.709], [0.326, 8.301, 8.748], [9.164, 8.136, 12.724], [5.387, 7.601, 8.357], [7.51, 8.94, 7.29], [2.532, 1.36, 14.576], [5.139, 7.324, 13.047], [2.685, 3.723, 8.091], [7.8, 0.941, 7.881], [2.134, 2.31, 11.148], [9.202, 10.196, 5.735], [6.572, 1.47, 13.363], [0.176, 9.542, 6.066], [4.707, 7.68, 11.515], [9.549, 5.746, 5.987], [6.423, 10.114, 11.063], [6.403, 4.645, 12.529], [5.148, 8.707, 6.095], [6.307, 1.23, 8.528], [0.181, 9.492, 7.68], [1.801, 7.914, 11.308], [8.862, 4.475, 13.344], [9.66, 8.685, 9.774], [4.592, 6.377, 10.526], [8.356, 5.57, 9.872], [5.132, 10.328, 6.351], [9.304, 6.531, 10.765], [1.743, 5.409, 6.151], [5.978, 4.854, 8.593], [1.953, 3.67, 12.013], [0.517, 6.892, 7.958], [3.389, 2.235, 10.04], [10.019, 4.308, 14.458], [0.481, 6.482, 6.384], [0.49, 7.967, 5.598], [2.345, 2.781, 5.666], [3.814, 0.568, 5.806], [8.218, 7.53, 15.898], [1.625, 8.249, 9.741], [1.556, 6.344, 11.68], [2.765, 4.144, 6.521], [6.256, 7.944, 7.026], [8.249, 4.17, 10.696], [5.89, 8.662, 15.231], [8.501, 5.274, 8.263], [5.983, 0.228, 12.505], [6.557, 0.323, 5.688], [7.849, 10.387, 6.619], [6.633, 7.331, 15.946], [1.078, 8.954, 12.313], [1.267, 0.123, 5.494], [1.028, 2.391, 9.906], [5.297, 0.058, 7.977], [2.272, 2.344, 8.837], [1.971, 1.234, 7.707], [5.749, 4.013, 7.202], [7.004, 6.656, 6.408], [8.919, 8.141, 11.122], [10.433, 2.169, 22.84], [4.077, 3.652, 15.601], [7.397, 4.099, 19.34], [1.061, 5.484, 19.208], [2.401, 0.427, 19.541], [4.035, 3.918, 23.266], [2.593, 7.416, 21.744], [5.184, 5.666, 22.832], [3.503, 3.867, 17.504], [6.981, 9.919, 17.373], [4.823, 2.525, 18.231], [10.431, 5.668, 22.848], [6.433, 5.667, 21.248], [6.475, 0.416, 23.214], [1.056, 2.139, 19.104], [2.39, 3.839, 19.572], [9.283, 7.419, 23.275], [4.906, 7.355, 19.661], [9.287, 0.425, 23.274], [1.518, 7.793, 17.37], [9.284, 3.917, 23.27], [5.182, 9.163, 22.838], [1.148, 9.243, 18.854], [1.183, 9.161, 21.263], [10.444, 2.787, 14.668], [9.116, 3.842, 17.779], [0.484, 10.469, 14.106], [1.226, 3.92, 23.213], [7.551, 7.513, 19.634], [4.74, 5.306, 18.125], [10.305, 3.78, 19.426], [3.711, 9.165, 21.45], [9.794, 8.751, 18.091], [3.007, 9.263, 14.313], [3.624, 7.102, 17.932], [8.962, 2.169, 21.451], [1.227, 0.418, 23.213], [7.848, 7.418, 21.741], [9.853, 5.901, 18.229], [4.035, 7.416, 23.265], [10.434, 9.167, 22.85], [6.339, 5.98, 19.205], [8.961, 9.17, 21.464], [3.707, 5.666, 21.449], [8.856, 0.203, 17.866], [1.19, 2.167, 21.257], [2.206, 5.415, 17.565], [7.665, 0.366, 19.672], [1.181, 5.671, 21.261], [3.714, 2.165, 21.456], [6.476, 3.923, 23.213], [6.492, 2.029, 19.177], [4.036, 0.414, 23.269], [6.058, 9.037, 19.118], [2.352, 2.145, 17.42], [5.199, 0.392, 19.372], [4.165, 9.082, 18.0], [7.849, 0.419, 21.746], [2.156, 7.348, 19.603], [8.96, 5.669, 21.46], [6.475, 7.413, 23.209], [9.978, 7.254, 16.699], [7.846, 3.919, 21.741], [0.712, 1.289, 15.664], [5.182, 2.166, 22.845], [10.411, 2.416, 17.374], [6.436, 2.173, 21.262], [6.134, 7.316, 17.494], [1.225, 7.418, 23.222], [6.436, 9.162, 21.256], [2.597, 3.916, 21.74], [2.598, 0.415, 21.742], [1.894, 10.146, 16.934], [4.348, 8.119, 14.418], [2.08, 8.624, 15.814], [3.346, 5.353, 13.37], [4.085, 1.978, 14.963], [6.288, 10.329, 15.811], [4.772, 0.737, 16.056], [9.525, 4.886, 15.944], [7.812, 9.345, 11.087], [3.762, 0.581, 17.916], [2.081, -0.014, 13.331], [9.608, 0.209, 16.137], [3.535, 7.43, 15.864], [10.411, 8.863, 13.628], [7.142, 0.833, 14.716], [7.643, 2.322, 12.517], [5.104, 4.795, 13.97], [6.081, 5.977, 15.263], [0.509, 8.007, 15.081], [10.437, 0.44, 19.165], [7.876, 2.159, 17.712]]}, "run_times": ["melt and quench of 2 cells with the learned potential PET-MAD, 64 runs (165 atoms): 2,112 to 6,407 s each on 4 vCPUs (AMD EPYC, Intel Xeon).", "r²SCAN relaxation, 128 runs (165 atoms): 99 to 1,020 s each on 16 vCPUs (AMD EPYC, Intel Xeon).", "HSE06 single point, 3 runs (165 atoms): 383 to 416 s each on 16 vCPUs (AMD EPYC)."]}